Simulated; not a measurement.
{"formula": "AgGaGe2Se6", "space_group": "Cc", "property": "orbital make-up of the electronic states", "method": {"name": "r²SCAN+rVV10, with Löwdin's projections of the states", "program": "our DFT code", "known_error": "In our tests on 61 crystals, our DFT code and VASP agreed within 0.05 eV on a centre and 1 point on a share nine times in ten, but another choice of orbitals often changes a share by 10 to 60% of itself, and typically moves a centre by 0.1 eV, or by 0.3 for an early metal's d and 0.7 for a metal's p."}, "notes": ["Our DFT code projects the states on free atoms' orbitals, made orthogonal by Löwdin's method, and our own script averages over energy, so counts and shares are approximate.", "A shell's centre is the mean energy of the middle 80% of its filled states, over all its element's atoms, and its marks are the means around their 10% and 90% points. Its count includes its share of the bonds, so a formally empty shell has one too.", "Energies are from the valence-band top, and states are counted down to −12 eV, or −17 for Ga 4s, Ga 4p, Ge 4s, Ge 4p and Se 4p. A shell may have gaps between its marks, so its centre is a mean and needn't be a level. Weight in a distant band can pull a mark far out, and the centre too.", "The shares of the highest filled and the lowest empty state are means over any states that are degenerate with them. Those within 0.3 eV can differ, since a flatter band nearby can outweigh that state.", "The rest of the states lies in shells that aren't named, such as most elements' outer s, or in no orbital, as between the atoms. Most metals' empty p shells aren't projected on, so their neighbours' counts and shares take in part of that weight.", "These states are calculated without spin–orbit coupling, which would split Se 4p.", "The remaining notes are on the crystal's structure and ground state.", "r²SCAN+rVV10 puts Cu's and Ag's filled d levels too high, so such a compound's gap is typically 0.6 to 1.1 eV too narrow, and can close."], "values": {"filled_shells": {"Ag 4d": {"electrons_per_atom": 9.9, "centre_eV": -2.9, "lower_mark_eV": -3.8, "upper_mark_eV": -1.5}, "Ga 4s": {"electrons_per_atom": 1.0, "centre_eV": -7.22, "lower_mark_eV": -13.5, "upper_mark_eV": -4.3}, "Ga 4p": {"electrons_per_atom": 1.7, "centre_eV": null, "lower_mark_eV": null, "upper_mark_eV": -1.6}, "Ge 4s": {"electrons_per_atom": 1.3, "centre_eV": -9.58, "lower_mark_eV": -14.4, "upper_mark_eV": -6.4}, "Ge 4p": {"electrons_per_atom": 2.3, "centre_eV": null, "lower_mark_eV": null, "upper_mark_eV": -2.2}, "Se 4p": {"electrons_per_atom": 4.4, "centre_eV": -2.5, "lower_mark_eV": -5.8, "upper_mark_eV": -0.5}}, "shares_within_0.3_eV_of_the_valence_band_top_percent": {"Se 4p": 78, "Ag 4d": 17, "Ge 4p": 1, "Ga 4p": 1, "the rest": 3}, "shares_within_0.3_eV_of_the_conduction_band_bottom_percent": {"Se 4p": 51, "Ge 4s": 29, "Ge 4p": 4, "Ga 4p": 3, "Ga 4s": 1, "Ag 4d": 1, "the rest": 11}, "shares_of_the_highest_filled_state_percent": {"Se 4p": 79, "Ag 4d": 17, "Ge 4p": 1, "Ga 4p": 1, "the rest": 2}, "shares_of_the_lowest_empty_state_percent": {"Se 4p": 52, "Ge 4s": 32, "Ge 4p": 3, "Ga 4p": 3, "Ag 4d": 1, "the rest": 9}}, "structure": {"cell": {"a": 7.082, "b": 12.44, "c": 12.41, "beta": 105.43}, "sites": [["Ag", "4a", 0, 0.2055, 0], ["Ga", "4a", 0.0618, 0.124, 0.5853], ["Ge", "4a", 0.2207, 0.0035, 0.8574], ["Ge", "4a", 0.4325, 0.2552, 0.8046], ["Se", "4a", 0.0198, 0.4276, 0.3353], ["Se", "4a", 0.2361, 0.0324, 0.0468], ["Se", "4a", 0.24, 0.2927, 0.6218], ["Se", "4a", 0.2572, 0.1819, 0.3164], ["Se", "4a", 0.2788, 0.3369, 0.932], ["Se", "4a", 0.4339, 0.4259, 0.2388]], "relaxed_in": "r²SCAN+rVV10", "starting_structure": "a calculated one from the Materials Project"}, "ground_state": {"method": "r²SCAN+rVV10", "program": "our DFT code", "energy_above_hull_meV_per_atom": 18, "magnetic_order": "none"}, "notes_on_the_results": {"notes": ["Part of Ga 4p lies far down, among the s bands, which pull its lower mark down to −13.3 eV, and can pull its centre too, which comes out at −5.69 eV, so neither is given as a value.", "Part of Ge 4p lies far down, among the s bands, which pull its lower mark down to −13.1 eV, and can pull its centre too, which comes out at −5.57 eV, so neither is given as a value."]}, "run_times": {"this_property": ["Our DFT code, r²SCAN+rVV10 single point with density of states (20 atoms, 75 k-points, 500-point k-mesh for the density of states): 3.1 min on 16 vCPUs (AMD EPYC)."]}}